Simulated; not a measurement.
{"material": "amorphous Ta₃₄La₃₀Ti₂₇Si₉ oxide", "family": "optical oxide films and glasses", "design": {"base": "Ta", "second": "Ti", "second_percent": 27, "third": "Si", "third_percent": 9, "fourth": "La", "fourth_percent": 30}, "nominal_atomic_percent": {"La": 9.93, "O": 66.89, "Si": 2.98, "Ta": 11.26, "Ti": 8.94}, "method": "One cell of this glass, which learned potentials quenched from the melt and DFT then relaxed. One cell's values scatter about the glass's. Springs kept the hot anions from pairing. So fast a quench leaves more disorder than a real glass has, and the composition may really crystallise or unmix. VASP then calculated the cells in r²SCAN+rVV10 at one k-point, without spin. A cell counts as relaxed if no force is over 0.15 eV/Å. A learned potential proposes how the ions follow a strain or a field, and directions in which it slides are pinned. That can leave one cell's modulus a fifth too high. The moduli are Voigt's averages, an upper bound. Neighbours are counted within 1.32 times the cation's usual distance to its three nearest anions, and their means are over the cations. The mean bond length averages each kind of bond's median. The formation energy is from the elements' crystals and molecules, whose runs had their own cutoff and k-meshes, with no correction. The electrons' responses are plain r²SCAN's. The spectrum is of independent electrons on a finer mesh, with the empty bands raised by HSE06's shift. Tauc's line is fitted where α is 30,000 to 200,000 per cm, and no gap is given where it ends well below the cells' lowest transitions. The index is at 633 nm, from ε∞ in a finite field, with that spectrum's dispersion.", "check_against_measurements": {"summary": "Against measurements on dense films and bulk glasses of oxides and oxynitrides, this method's mean error, and its root-mean-square error in a change, were: density 1% low and 5% (45 cases); Young's modulus 18% low and 21% (29 cases); index 1% high and 3% (34 cases); dielectric constant κ 3% low and 37% (76 cases); Tauc gap 13% low and 23% (31 cases, and 1 with no value). Over amorphous materials of all sorts, they were 1% high and 2% for 50 bond lengths, and 1% high and 13% for 53 coordination numbers. No formation energy or thermal conductivity was compared.", "properties": {"density": {"bar": "met", "least_change_taken_as_resolved": "12%"}, "Young's modulus": {"bar": "missed, with an error in a change of 21% (23% among films), against a bar of 11% and 64% for predicting no change", "least_change_taken_as_resolved": "26%"}, "refractive index": {"bar": "missed, with an error in a change of 4.1% among films, against a bar of 3.5% and 19% for predicting no change", "least_change_taken_as_resolved": "7%"}, "dielectric constant κ": {"bar": "missed, with an error in a change of 37% (45% among films), against a bar of 15% and 90% for predicting no change", "least_change_taken_as_resolved": "57%"}, "Tauc gap": {"bar": "missed, with an error in a change of 23%, against a bar of 9% and 39% for predicting no change", "least_change_taken_as_resolved": "26%"}, "mean bond length": {"bar": "missed, with an error in a change of 2.7% among films, against a bar of 2% and 22% for predicting no change", "least_change_taken_as_resolved": "4%"}, "mean coordination number": {"bar": "missed, with an error in a change of 13% (15% among films), against a bar of 10% and 69% for predicting no change", "least_change_taken_as_resolved": "17%"}}}, "known_limit": "In the comparison with measurements, five of nine films with much La or Zr had a calculated κ of 1.6 to 1.8 times the measured one, though two of LaLuO₃ had a third too little. So a rise in κ that comes from adding either may not be real.", "atoms_in_the_cell": {"La": 10, "O": 69, "Si": 3, "Ta": 12, "Ti": 9}, "density_g_per_cm3": 6.141, "youngs_modulus_gpa": 96.948, "mean_coordination": 5.971, "mean_bond_length_angstrom": 2.127, "formation_energy_ev_per_atom": -3.363, "static_dielectric_constant": 22.236, "refractive_index": 2.11, "tauc_gap_ev": 4.44, "bulk_modulus_gpa": 83.347, "shear_modulus_gpa": 37.112, "electronic_dielectric_constant": 4.282, "hse06_gap_between_levels_at_gamma_ev": 4.592, "failures": [], "structure_from_the_learned_potential": {"cubic_cell_side_angstrom": 11.188, "positions_angstrom": {"La": [[2.716, 0.352, 5.892], [7.685, 7.846, 5.035], [6.463, 0.867, 4.494], [1.703, 4.114, 4.367], [3.383, 5.762, 9.502], [0.815, 2.063, 0.969], [8.311, 4.656, 7.02], [5.394, 3.466, 0.995], [9.352, 8.161, 8.732], [3.563, 1.256, 9.588]], "O": [[0.39, 8.897, 3.004], [0.49, 0.869, 5.031], [3.538, 2.441, 4.679], [4.5, 10.301, 9.606], [10.197, 2.855, 6.441], [7.634, 2.273, 10.982], [0.912, 7.631, 5.676], [7.141, 3.915, 2.531], [0.448, 7.18, 8.127], [1.046, 10.162, 7.899], [10.7, 3.169, 3.869], [4.776, 4.87, 2.888], [5.569, 7.922, 6.75], [3.156, 6.954, 7.415], [6.008, 3.32, 5.279], [7.523, 7.009, 0.471], [9.897, 10.886, 3.851], [0.1, 4.415, 0.281], [8.903, 7.988, 2.965], [0.056, 7.246, 1.245], [1.366, 6.279, 3.227], [7.358, 9.994, 3.53], [1.556, 0.504, 10.479], [1.574, 4.15, 9.109], [4.931, 7.984, 1.013], [5.365, 2.507, 9.975], [4.697, 4.737, 7.623], [8.484, 0.845, 6.136], [6.409, 5.85, 5.722], [5.06, 7.833, 9.606], [4.28, 11.116, 3.991], [1.737, 3.964, 2.078], [3.76, 5.137, 5.301], [9.471, 9.002, 0.836], [5.509, 5.301, 10.571], [4.333, 1.731, 7.256], [0.045, 9.449, 10.249], [2.186, 3.168, 6.643], [5.502, 1.625, 2.452], [3.256, 5.991, 1.13], [7.563, 6.48, 8.734], [8.32, 0.218, 1.314], [9.623, 6.767, 6.533], [11.169, 10.837, 1.631], [9.819, 6.533, 10.469], [10.311, 4.48, 8.516], [10.115, 1.124, 10.618], [2.63, 8.407, 9.578], [0.536, 5.103, 6.328], [1.93, 9.852, 4.545], [8.338, 4.883, 4.472], [9.549, 5.366, 2.084], [9.563, 10.695, 8.564], [6.268, 6.766, 3.308], [2.239, 8.979, 0.823], [7.138, 0.856, 8.824], [3.515, 7.7, 3.67], [4.254, 10.612, 0.959], [3.399, 2.041, 0.822], [0.605, 1.612, 8.262], [7.419, 3.441, 8.565], [6.065, 10.641, 6.755], [9.547, 2.543, 1.484], [1.462, 6.282, 10.616], [7.12, 9.358, 8.784], [1.957, 0.819, 2.78], [3.491, 9.625, 7.249], [8.464, 2.081, 3.966], [8.524, 9.263, 6.618]], "Si": [[6.902, 2.285, 9.495], [8.893, 1.472, 0.445], [0.05, 6.613, 6.631]], "Ta": [[4.56, 6.781, 2.471], [3.879, 0.683, 2.289], [8.908, 10.01, 2.501], [0.132, 11.159, 9.292], [3.875, 9.062, 11.023], [9.252, 7.04, 1.242], [4.293, 3.274, 6.192], [9.044, 3.74, 3.035], [1.365, 5.685, 1.343], [5.378, 9.311, 7.988], [7.961, 10.868, 7.51], [0.568, 3.414, 7.638]], "Ti": [[6.51, 6.709, 10.146], [1.621, 8.038, 4.038], [6.388, 4.85, 4.052], [2.097, 8.528, 7.909], [9.968, 1.668, 5.081], [4.624, 6.193, 6.501], [0.647, 10.792, 3.51], [11.158, 5.361, 9.953], [0.367, 9.157, 0.851]]}}, "structure_relaxed_by_dft": {"cubic_cell_side_angstrom": 11.188, "positions_angstrom": {"La": [[2.713, 0.339, 5.886], [7.724, 7.835, 5.035], [6.477, 0.855, 4.504], [1.698, 4.118, 4.371], [3.363, 5.788, 9.485], [0.811, 2.062, 1.0], [8.325, 4.65, 7.015], [5.411, 3.465, 0.997], [9.349, 8.17, 8.745], [3.55, 1.239, 9.6]], "O": [[0.375, 8.903, 2.994], [0.503, 0.86, 5.039], [3.5, 2.447, 4.67], [4.516, 10.296, 9.625], [10.222, 2.849, 6.433], [7.643, 2.309, 10.939], [0.889, 7.639, 5.663], [7.161, 3.94, 2.522], [0.46, 7.197, 8.13], [1.054, 10.17, 7.903], [10.725, 3.134, 3.834], [4.793, 4.883, 2.864], [5.573, 7.909, 6.754], [3.153, 6.974, 7.397], [5.988, 3.31, 5.255], [7.508, 6.91, 0.511], [9.89, 10.916, 3.853], [0.084, 4.406, 0.31], [8.91, 8.013, 2.95], [0.072, 7.26, 1.225], [1.342, 6.283, 3.227], [7.376, 10.032, 3.511], [1.548, 0.516, 10.502], [1.586, 4.121, 9.136], [4.984, 7.995, 1.023], [5.338, 2.509, 9.975], [4.66, 4.731, 7.607], [8.508, 0.837, 6.148], [6.423, 5.829, 5.744], [5.073, 7.832, 9.608], [4.292, 11.115, 4.005], [1.767, 3.969, 2.075], [3.781, 5.147, 5.276], [9.455, 8.986, 0.796], [5.461, 5.29, 10.555], [4.325, 1.719, 7.246], [0.05, 9.457, 10.246], [2.204, 3.202, 6.652], [5.523, 1.624, 2.461], [3.243, 6.048, 1.135], [7.57, 6.466, 8.767], [8.317, 0.216, 1.259], [9.618, 6.768, 6.56], [11.109, 10.834, 1.644], [9.814, 6.52, 10.485], [10.313, 4.466, 8.52], [10.121, 1.145, 10.598], [2.644, 8.397, 9.592], [0.536, 5.11, 6.343], [1.921, 9.845, 4.543], [8.347, 4.882, 4.484], [9.607, 5.389, 2.124], [9.558, 10.696, 8.58], [6.266, 6.772, 3.354], [2.241, 8.991, 0.818], [7.106, 0.844, 8.822], [3.506, 7.711, 3.667], [4.268, 10.598, 0.983], [3.407, 2.038, 0.842], [0.637, 1.602, 8.259], [7.34, 3.427, 8.493], [6.078, 10.617, 6.751], [9.533, 2.551, 1.477], [1.436, 6.269, 10.609], [7.129, 9.36, 8.793], [1.956, 0.781, 2.771], [3.5, 9.641, 7.28], [8.464, 2.109, 3.989], [8.532, 9.256, 6.624]], "Si": [[6.87, 2.286, 9.47], [8.887, 1.491, 0.42], [0.05, 6.625, 6.636]], "Ta": [[4.572, 6.796, 2.475], [3.89, 0.688, 2.298], [8.924, 10.026, 2.467], [0.118, 11.181, 9.297], [3.901, 9.057, 11.034], [9.256, 7.043, 1.226], [4.285, 3.276, 6.195], [9.064, 3.757, 3.029], [1.364, 5.689, 1.348], [5.374, 9.296, 7.995], [7.955, 10.862, 7.518], [0.576, 3.415, 7.641]], "Ti": [[6.502, 6.682, 10.167], [1.611, 8.044, 4.03], [6.392, 4.858, 4.054], [2.088, 8.545, 7.929], [9.968, 1.651, 5.077], [4.62, 6.2, 6.493], [0.632, 10.792, 3.515], [11.146, 5.333, 9.973], [0.379, 9.153, 0.843]]}}, "run_times": ["melt and quench on the learned potential PET-MAD-S 1.6 (with VASP's single points, to correct its pressure), 6 runs (97 to 103 atoms): 4,787 to 5,941 s each on 4 vCPUs (Intel Xeon).", "r²SCAN+rVV10 relaxation in VASP, 6 runs (97 to 103 atoms): 478 to 2,259 s each on 16 vCPUs (AMD EPYC, Intel Xeon).", "r²SCAN response to a field in VASP, 4 runs (97 to 103 atoms): 1,527 to 3,939 s each on 16 vCPUs (AMD EPYC, Intel Xeon).", "a step, with no result: 5,561 s on 16 vCPUs (AMD EPYC).", "r²SCAN+rVV10 force constants in VASP, 4 runs (97 to 103 atoms): 894 to 1,994 s each on 16 vCPUs (AMD EPYC, Intel Xeon).", "r²SCAN+rVV10 elastic constants in VASP, 6 runs (97 to 103 atoms): 1,249 to 3,313 s each on 16 vCPUs (AMD EPYC, Intel Xeon).", "HSE06 levels in VASP, 4 runs (97 to 103 atoms): 391 to 856 s each on 16 vCPUs (AMD EPYC, Intel Xeon).", "r²SCAN optical spectrum in VASP, 4 runs (97 to 103 atoms): 779 to 1,464 s each on 16 vCPUs (AMD EPYC)."]}